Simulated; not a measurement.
{"formula": "MgZr2Rh5B2", "space_group": "P4/mbm", "property": "relaxed structure and formation energy", "method": {"name": "r²SCAN", "program": "dft", "known_error": "On alloys and other crystals with few anions or none in our tests, it missed measured formation enthalpies by 0.05 eV per atom and volumes by 1.5% on average. Its competing phases and elements may have used any of our builds. Put on one zero, their energies agreed within 0.13 meV per atom in nine of ten, but about one magnetic run in fifty ended in another state."}, "notes": ["A learned potential took the relaxation's first steps, and DFT finished it. No distortion of lower symmetry was looked for, except any that an order of spins or orbitals brings, so the crystal may be unstable against one.", "The hull is built from a list of measured and predicted phases of these elements, in the same method. Most of those were relaxed by a learned potential and then loosely by DFT, which in a few left the potential's cell as it was.", "In our tests the cohesive energies of 22 transition metals missed by 0.4 eV per atom on average, and a compound carries its elements' errors in proportion.", "The states at the Fermi level are averaged over about 0.1 eV.", "A label such as Rh1 counts that element's sites, in the structure's order.", "Our list of phases has no other structure of this formula, so none was compared."], "values": {"formation_energy_eV_per_atom": -0.831, "energy_above_hull_meV_per_atom": 21, "cohesive_energy_eV_per_atom": 6.1, "band_gap_eV": 0.0, "states_at_fermi_level_per_eV_per_atom": 0.31, "unenhanced_sommerfeld_coefficient_mJ_per_K2_per_mol_of_atoms": 0.72, "density_g_per_cm3": 9.0, "volume_Å3_per_atom": 13.71, "magnetic_order": "none", "dimensions_of_bonding": 3, "is_polar": false, "nearest_neighbours_Å": {"Rh–B": 2.19, "Zr–B": 2.65, "Mg–Rh": 2.68}, "neighbours": {"Mg": "8 Rh at 2.68 Å [cube]", "Zr": "3 B (1 at 2.65 and 2 at 2.84 Å), 10 Rh (2 at 2.81, 4 at 2.87 and 4 at 2.95 Å) and 2 Zr at 3.15 Å", "Rh1": "4 B at 2.26 Å, 4 Rh at 2.68 Å and 4 Zr at 2.81 Å", "Rh2": "2 B at 2.19 Å (92° apart), 6 Rh (2 at 2.68 to 2.74 and 4 at 3.07 to 3.15 Å), 2 Mg at 2.68 Å and 4 Zr (2 at 2.87 and 2 at 2.95 Å)", "B": "6 Rh (4 at 2.19 and 2 at 2.26 Å) and 3 Zr (1 at 2.65 and 2 at 2.84 Å)"}, "shortest_distances_of_other_pairs_Å": {"Mg–Mg": 3.15, "Mg–Zr": 3.44}, "lowest_mixture_of_other_formulas": [{"formula": "Zr2Rh6B", "space_group": "Fm-3m", "share_of_atoms": 0.519, "formation_energy_eV_per_atom": -0.882, "structure_is_by_analogy": true}, {"formula": "Mg2ZrRh3", "space_group": "P-3m1", "share_of_atoms": 0.178, "formation_energy_eV_per_atom": -0.762, "structure_is_by_analogy": true}, {"formula": "ZrB2", "space_group": "P6/mmm", "share_of_atoms": 0.165, "formation_energy_eV_per_atom": -1.063, "structure_is_from": "the Materials Project"}, {"formula": "Mg5Rh8B4", "space_group": "Cmmm", "share_of_atoms": 0.138, "formation_energy_eV_per_atom": -0.604, "structure_is_by_analogy": true}], "energy_above_that_mixture_meV_per_atom": 21}, "structure": {"cell": {"a": 9.332, "c": 3.15}, "sites": [["Mg", "2a", 0, 0, 0], ["Zr", "4g", 0.176, 0.676, 0], ["Rh", "2c", 0, 0.5, 0.5], ["Rh", "8j", 0.0709, 0.2217, 0.5], ["B", "4g", 0.3768, 0.8768, 0]], "relaxed_in": "r²SCAN", "before_relaxation": {"source": "a calculated one from the Alexandria database", "space_group": "P4/mbm", "cell": {"a": 9.425, "c": 3.155}, "sites": [["Mg", "2a", 0, 0, 0], ["Zr", "4g", 0.1763, 0.6763, 0], ["Rh", "2c", 0, 0.5, 0.5], ["Rh", "8j", 0.0703, 0.222, 0.5], ["B", "4g", 0.3758, 0.8758, 0]]}}, "notes_on_the_results": {"notes": ["The formation energy is relative to hcp Mg, ω-Zr (lower in r²SCAN than its usual form), fcc Rh and α-rhombohedral B.", "No lower state came from starting with parallel spins."]}, "run_times": {"relaxation_and_ground_state": ["The learned potential PET-MAD, first guess at the structure, which DFT may not use (20 atoms): 10 s on 4 vCPUs (Intel Xeon).", "r²SCAN single point, 4 runs (20 atoms): from 10 s (32 k-points, spin-polarised) to 44 s (112 k-points, spin-polarised, light settings) on 4 vCPUs, summing to 1.8 min.", "r²SCAN single point (20 atoms, 324 k-points): 9 s on 16 vCPUs (AMD EPYC).", "r²SCAN relaxation, 2 runs (20 atoms): 11 s (144 k-points, 6 steps) and 20 s (324 k-points, 5 steps) on 16 vCPUs (AMD EPYC).", "r²SCAN single point with band energies (20 atoms, 162 k-points, bands at 108 k-points): 18 s on 16 vCPUs (AMD EPYC).", "Together these used 23 vCPU-minutes."]}}